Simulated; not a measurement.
{"formula": "C18H14F2N2Si", "space_group": "P-1", "property": "orbital make-up of the electronic states", "method": {"name": "r²SCAN+rVV10, with Löwdin's projections of the states", "program": "our DFT code", "known_error": "In our tests on 61 crystals, our DFT code and VASP agreed within 0.05 eV on a centre and 1 point on a share nine times in ten, but another choice of orbitals often changes a share by 10 to 60% of itself, and typically moves a centre by 0.1 eV, or by 0.3 for an early metal's d and 0.7 for a metal's p."}, "notes": ["Our DFT code projects the states on free atoms' orbitals, made orthogonal by Löwdin's method, and our own script averages over energy, so counts and shares are approximate.", "A shell's centre is the mean energy of the middle 80% of its filled states, over all its element's atoms, and its marks are the means around their 10% and 90% points. Its count includes its share of the bonds, so a formally empty shell has one too.", "What a shell has below the lowest energy that is counted, as in the 2s bands of N, O and F, is left out, so its count can be short.", "Energies are from the valence-band top, and states are counted down to −12 eV. A shell may have gaps between its marks, so its centre is a mean and needn't be a level. Weight in a distant band can pull a mark far out, and the centre too.", "The shares of the highest filled and the lowest empty state are means over any states that are degenerate with them. Those within 0.3 eV can differ, since a flatter band nearby can outweigh that state.", "The rest of the states lies in shells that aren't named, such as most elements' outer s, or in no orbital, as between the atoms.", "The remaining notes are on the crystal's structure and ground state.", "In a crystal of molecules, the gap in r²SCAN+rVV10 was typically 35 to 45% narrower than by G₀W₀ in our tests."], "structure": {"cell": {"a": 8.339, "b": 8.977, "c": 10.812, "alpha": 104.87, "beta": 106.83, "gamma": 93.61}, "sites": [["N", "2i", 0.2039, 0.4584, 0.3308], ["N", "2i", 0.2511, 0.4558, 0.4518], ["H", "2i", 0.0299, 0.9093, 0.5413], ["H", "2i", 0.0512, 0.372, 0.0711], ["H", "2i", 0.0708, 0.9071, 0.7739], ["H", "2i", 0.0906, 0.143, 0.9053], ["H", "2i", 0.2109, 0.7018, 0.8607], ["H", "2i", 0.2379, 0.5974, 0.0625], ["H", "2i", 0.242, 0.1911, 0.7773], ["H", "2i", 0.2986, 0.4891, 0.7048], ["H", "2i", 0.2742, 0.0913, 0.5508], ["H", "2i", 0.308, 0.9785, 0.9795], ["H", "2i", 0.4316, 0.2694, 0.387], ["H", "2i", 0.4489, 0.8612, 0.4803], ["H", "2i", 0.4782, 0.0413, 0.2202], ["H", "2i", 0.5128, 0.6569, 0.0294], ["Si", "2i", 0.1209, 0.6938, 0.3106], ["C", "2i", 0.0882, 0.8165, 0.5752], ["C", "2i", 0.1139, 0.8168, 0.7087], ["C", "2i", 0.1355, 0.6991, 0.4868], ["C", "2i", 0.144, 0.2991, 0.1026], ["C", "2i", 0.1672, 0.1701, 0.0101], ["C", "2i", 0.191, 0.701, 0.7569], ["C", "2i", 0.2092, 0.5818, 0.5374], ["C", "2i", 0.2397, 0.5822, 0.6711], ["C", "2i", 0.2386, 0.3324, 0.2387], ["C", "2i", 0.2874, 0.0775, 0.0522], ["C", "2i", 0.3227, 0.7251, 0.2744], ["C", "2i", 0.3432, 0.668, 0.1475], ["C", "2i", 0.359, 0.2393, 0.2812], ["C", "2i", 0.3634, 0.2138, 0.7631], ["C", "2i", 0.3837, 0.1128, 0.1878], ["C", "2i", 0.3812, 0.1577, 0.6361], ["C", "2i", 0.4624, 0.8135, 0.3815], ["C", "2i", 0.4984, 0.7, 0.1285], ["F", "2i", 0.0328, 0.4089, 0.8181], ["F", "2i", 0.0546, 0.8626, 0.312]], "relaxed_in": "r²SCAN+rVV10", "starting_structure": "a measured one from the Crystallography Open Database"}, "values": {"filled_shells": {"N 2p": {"electrons_per_atom": 3.2, "centre_eV": -4.36, "lower_mark_eV": -8.8, "upper_mark_eV": -0.2}, "H 1s": {"electrons_per_atom": 0.7, "centre_eV": -5.35, "lower_mark_eV": -9.4, "upper_mark_eV": -2.6}, "Si 3p": {"electrons_per_atom": 1.2, "centre_eV": -4.75, "lower_mark_eV": -8.3, "upper_mark_eV": -1.3}, "C 2p": {"electrons_per_atom": 2.9, "centre_eV": -4.18, "lower_mark_eV": -9.0, "upper_mark_eV": -0.6}, "F 2p": {"electrons_per_atom": 5.6, "centre_eV": -4.8, "lower_mark_eV": -7.0, "upper_mark_eV": -3.3}}, "shares_within_0.3_eV_of_the_valence_band_top_percent": {"C 2p": 63, "N 2p": 28, "Si 3p": 1, "F 2p": 1, "H 1s": 1, "the rest": 7}, "shares_within_0.3_eV_of_the_conduction_band_bottom_percent": {"N 2p": 49, "C 2p": 46, "Si 3p": 1, "the rest": 3}, "shares_of_the_highest_filled_state_percent": {"C 2p": 87, "N 2p": 12, "the rest": 1}, "shares_of_the_lowest_empty_state_percent": {"N 2p": 49, "C 2p": 45, "Si 3p": 2, "the rest": 3}}, "ground_state": {"method": "r²SCAN+rVV10", "program": "our DFT code", "energy_above_hull_meV_per_atom": 256, "magnetic_order": "none"}, "notes_on_the_results": {"notes": ["The remaining notes are on the crystal's structure and ground state.", "Its volume ends 5% smaller than in the measured structure from which it began. The calculation leaves out thermal and zero-point expansion."]}, "run_times": {"this_property": ["Our DFT code, r²SCAN+rVV10 single point with density of states (74 atoms, 36 k-points, 294-point k-mesh for the density of states): 5.2 min on 16 vCPUs (Intel Xeon)."]}}